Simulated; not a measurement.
{"formula": "Sc2Se2S", "space_group": "Immm", "property": "infrared spectrum", "method": {"name": "r²SCAN, from the harmonic vibrations at Γ and the Born charges", "program": "dft", "known_error": "In our tests of r²SCAN on 200 measured infrared and Raman lines of 41 crystals, half of the frequencies were within 1.6% and nine in ten within 7%, soft ones worst, but no intensity was compared with a measurement."}, "notes": ["By symmetry, the optical modes are 2Ag + 2B2g + 2B3g, seen in Raman spectra alone; and 2B1u + 2B2u + 2B3u, seen in infrared spectra alone.", "Only a few kinds of bond are examined in naming a mode's motion, so it may also stretch others.", "The lines are at their harmonic, transverse frequencies. Stability away from Γ wasn't calculated. Intensities are areas, averaged over directions and for a mole of the formula as it's written. A relative one has the largest as 100, and is null where symmetry forbids the line. Brackets give the direction of the field that is absorbed. Only the main shares of the kinetic energy are given."], "caution": "Some of these results are doubtful; see the notes after them.", "structure": {"cell": {"a": 3.731, "b": 5.397, "c": 11.519}, "sites": [["Sc", "4i", 0, 0, 0.1571], ["Se", "4j", 0.5, 0, 0.3235], ["S", "2b", 0, 0.5, 0.5]], "relaxed_in": "r²SCAN", "starting_structure": "a calculated one from the Alexandria database"}, "values": {"infrared_active_lines": 6, "strongest_line_cm-1": 200, "its_intensity_km_per_mol": 1139, "total_intensity_km_per_mol": 3863, "highest_polar_longitudinal_frequency_cm-1": 369, "lines": [{"frequency_cm-1": 109, "symmetry": "B2g", "relative_intensity": null, "raman_active": true, "kinetic_energy": "Se 75%, Sc 25%"}, {"frequency_cm-1": 117, "symmetry": "B3g", "relative_intensity": null, "raman_active": true, "kinetic_energy": "Sc 69%, Se 31%"}, {"frequency_cm-1": 132, "symmetry": "B2u (∥ b)", "relative_intensity": 7, "raman_active": false, "kinetic_energy": "S 88%"}, {"frequency_cm-1": 134, "symmetry": "Ag", "relative_intensity": null, "raman_active": true, "kinetic_energy": "Se 92%"}, {"frequency_cm-1": 167, "symmetry": "B3u (∥ a)", "relative_intensity": 37, "raman_active": false, "kinetic_energy": "Sc 48%, Se 43%", "motion": "stretches Sc–Se"}, {"frequency_cm-1": 175, "symmetry": "B2g", "relative_intensity": null, "raman_active": true, "kinetic_energy": "Sc 75%, Se 25%", "motion": "stretches Sc–Se"}, {"frequency_cm-1": 200, "symmetry": "B2u (∥ b)", "relative_intensity": 100, "raman_active": false, "kinetic_energy": "Sc 61%, Se 39%", "motion": "stretches Sc–Se"}, {"frequency_cm-1": 212, "symmetry": "B3g", "relative_intensity": null, "raman_active": true, "kinetic_energy": "Se 69%, Sc 31%", "motion": "stretches Sc–Se"}, {"frequency_cm-1": 216, "symmetry": "B1u (∥ c)", "relative_intensity": 32, "raman_active": false, "kinetic_energy": "Sc 56%, Se 41%", "motion": "stretches Sc–Se"}, {"frequency_cm-1": 232, "symmetry": "B3u (∥ a)", "relative_intensity": 100, "raman_active": false, "kinetic_energy": "S 79%, Sc 20%", "motion": "stretches Sc–S"}, {"frequency_cm-1": 288, "symmetry": "B1u (∥ c)", "relative_intensity": 62, "raman_active": false, "kinetic_energy": "S 86%", "motion": "stretches Sc–S"}, {"frequency_cm-1": 295, "symmetry": "Ag", "relative_intensity": null, "raman_active": true, "kinetic_energy": "Sc 92%", "motion": "stretches Sc–Se"}]}, "ground_state": {"method": "r²SCAN", "program": "dft", "energy_above_hull_meV_per_atom": 35, "magnetic_order": "none"}, "notes_on_the_results": {"notes": ["The second strongest line, at 232 cm⁻¹, is 100% as strong as the strongest, so a small error could make them change places.", "The Born charges, as means over directions and each element's atoms, are 4.13 for Sc, −2.59 for Se and −3.09 for S. A line's dipole needn't follow from the mean Born charges, since their principal values run from −3.83 to −1.63 for Se and from −4.31 to −1.07 for S.", "The remaining notes are on the crystal's structure and ground state.", "At its size, the gap in r²SCAN is typically 20 to 40% too narrow, by our tests, and can be under half the real one."]}, "run_times": {"this_property": ["r²SCAN DFPT Γ-point phonons, permittivity and Born charges with their ground state (5 atoms, 192 k-points, further k-points of its own for the field's response): 30 s on 16 vCPUs (AMD EPYC)."]}}